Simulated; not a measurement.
{"step": "Mo(CH2CCH2)Cp(CO)2* → MoCp(CO)2* + CH2CCH2*", "abbreviations": {"Cp": "cyclopentadienyl, C5H5"}, "face": "Mo(111)", "about": "Part of a network of reactions for the thermal atomic layer deposition of Mo on itself. The slab was cut from the crystal at rev-vdW-DF2's lattice (a = 3.149 Å), and is 9.7 Å thick, with its lowest 50% of atoms held. In rev-vdW-DF2 its surface energy is 8% above that of the lowest face that was tried, (110). In rev-vdW-DF2's tests of this slab with Cl, CO and an adatom, a finer k-mesh than the energies' moved an energy of adsorption by up to 0.03 eV (1.5%), a wider cell (where the site was the same) by 0.010 eV (0.6%), and more held layers by 0.06 eV (3.7%), where the percentages are of those energies' mean size.", "method": "Plane-wave PAW DFT in our DFT code. rev-vdW-DF2 made the structures and vibrations, from starts that learned potentials proposed, and r²SCAN+rVV10, optB88-vdW and RPBE are single points on those structures. optB88-vdW is close kin to rev-vdW-DF2, so their agreement shows little, and RPBE has no dispersion, so it binds large fragments too weakly. A star marks what is adsorbed. Each fragment is alone in its cell on a clean face, where a film that grows is crowded and rough. Energies are electronic, with no zero-point energy unless they say so. The slab is Mo108, with its lowest 54 atoms held, in a cell of 1.55 nm² by 27.5 Å, with a dipole correction. Its k-mesh is 2×2 shifted for structures and 2×2 shifted for energies, which are extrapolated from a Gaussian smearing of 0.2 eV. Each energy had a search for lower electronic states. rev-vdW-DF2's also tested for a magnet, and the other methods have spin only where it found one. Wavenumbers are with the slab held still, so by the reduced mass the stretch of a bond to one of its atoms is too low, by up to about half where that atom is much the lighter. Reactants and products are each at their lowest found, and apart, from runs that aren't among those timed here. Atoms count as bonded within 1.22 times the sum of their covalent radii plus 0.1 Å, and hollows of different stacking aren't told apart.", "search": "The learned potential PET-MAD began 32 scans, and refined the lowest, which it also tried at 24 other places. Another learned potential climbed from 32 copies of the lowest tops. DFT tried 1 of the lowest paths, and a lower one may exist. Moves between sites and conformers are taken to be faster than the step. One calculator jumped between all these structures, which is the likely cause of any warning on its trajectory's energy.", "known_errors": ["Against 15 barriers of small molecules on Ru, Rh, Ir and NiAl, derived from measurements (three are those of functionals that match molecular beams, one of them RPBE), the mean absolute error was 0.41 eV (46% of the mean size) in rev-vdW-DF2, 0.50 (55%) in r²SCAN+rVV10, 0.35 (39%) in optB88-vdW and 0.16 (18%) in RPBE. On average rev-vdW-DF2 put the 7 from the gas 0.56 eV (77%) too low, the 5 splittings on the surface 0.29 eV (31%) too low and the 3 recombinations 0.28 eV (22%) too high. In rev-vdW-DF2, 29 differences between them of over 0.2 eV (0.87 on average) were 58% off, and 86% had the right sign. So rev-vdW-DF2 missed our pass mark (0.2 eV and 25%, with differences under 50% off and 85% right in sign). RPBE met it. Trends between faces are barely tested. No measured case had a halogen, a precursor or a large ligand, or was on Mo or a silicide.", "In all 26 whole reactions that were checked against tabulated enthalpies (of metal halides, carbonyls and RuO₄), all four methods put the way from the gaseous precursor to the film too far uphill, by a mean 1.6 to 1.9 eV a molecule (47% to 57% of the mean size). Their spread doesn't show this error, and how it's shared among the steps is unknown.", "A random 162 steps were searched again on PET-MAD alone, about three times as hard and from another seed. In rev-vdW-DF2 its top was over 0.1 eV lower (about 14% of a typical barrier) in 24, and that much higher in 11. Only 10 of the lower ones were converged saddles that lead to the products, and those were at most 0.5 eV lower.", "As a test of the program alone, VASP made r²SCAN+rVV10 single points on the same structures for 1099 steps of smaller fragments without spin. Its barriers differed from our DFT code's by a mean 0.004 eV (0.6% of their mean size), and by at most 0.03."], "outcome": "The top is a saddle that was converged on DFT's forces, with a negative curvature along its mode. DFT relaxations from its two sides gave the structures before and after it. Those could stop at 0.05 eV/Å, so either may be a shelf and no true minimum.", "top_above_the_reactants_eV": {"rev-vdW-DF2": 0.68, "r²SCAN+rVV10": 0.66, "optB88-vdW": 0.69, "RPBE": 0.62, "range": "0.07 eV, 11% of their mean size (0.03 eV without RPBE)"}, "reaction_energy_eV": {"rev-vdW-DF2": -0.23, "r²SCAN+rVV10": -0.32, "optB88-vdW": -0.11, "RPBE": -0.02, "range": "0.30 eV, 176% of their mean size (0.21 eV without RPBE)", "signs": "too near zero to tell"}, "rates": {"about": "By transition-state theory, at kT/h over the highest in free energy of the top and the two sides, with no tunnelling, diffusion or count of equivalent paths. Where two fragments meet, a constant is per site, and is to be multiplied by both coverages. The adsorbate's atoms vibrate harmonically on a rigid slab, with imaginary modes and those under 50 cm⁻¹ raised to that, which understates the entropy of what is loosely bound.", "°C": [200, 300, 400], "forward": {"rev-vdW-DF2_zero_point_change_to_the_top_eV": -0.05, "rev-vdW-DF2_prefactor_over_the_top_at_300_°C_per_s": "1.1e+13", "log10_rate_constant_per_s": {"rev-vdW-DF2": [6.3, 7.5, 8.3], "r²SCAN+rVV10": [6.5, 7.7, 8.5], "optB88-vdW": [6.2, 7.4, 8.3], "RPBE": [6.9, 8.1, 8.8], "range": [0.7, 0.7, 0.5], "range_without_RPBE": [0.3, 0.3, 0.2]}}, "backward": {"rev-vdW-DF2_zero_point_change_to_the_top_eV": 0.11, "rev-vdW-DF2_prefactor_over_the_top_at_300_°C_per_s": "3.0e+13", "log10_rate_constant_per_s": {"rev-vdW-DF2": [2.6, 4.5, 5.8], "r²SCAN+rVV10": [1.9, 3.9, 5.3], "optB88-vdW": [3.9, 5.5, 6.7], "RPBE": [5.5, 6.9, 7.9], "range": [3.6, 3.0, 2.6], "range_without_RPBE": [2.0, 1.6, 1.4]}}}, "in_rev-vdW-DF2": {"apart": {"Mo(CH2CCH2)Cp(CO)2*": "Mo to 4 Mo; C to 1 Mo (×2); C to 2 Mo; H to 1 Mo; C to 3 Mo; O to 1 Mo; C to 4 Mo; O to 2 Mo", "MoCp(CO)2*": "Mo to 7 Mo; C to 1 Mo (×2); C to 2 Mo (×4); O to 2 Mo (×2)", "CH2CCH2*": "C to 2 Mo; C to 3 Mo; C to 1 Mo"}, "along_the_path": {"before": {"eV_against_the_top_on_the_structures_mesh": -0.68, "parting_Mo1–C5_Å": 2.18, "bonded": "Mo to 4 Mo; C to 1 Mo (×2); C to 2 Mo; H to 1 Mo; C to 4 Mo; O to 2 Mo; C to 3 Mo; O to 1 Mo"}, "top": {"eV_against_the_top_on_the_structures_mesh": 0.0, "parting_Mo1–C5_Å": 2.79, "bonded": "Mo to 4 Mo; C to 1 Mo; C to 2 Mo (×3); C to 4 Mo; O to 2 Mo; O to 1 Mo"}, "after": {"eV_against_the_top_on_the_structures_mesh": -0.68, "parting_Mo1–C5_Å": 3.81, "bonded": "Mo to 4 Mo; C to 3 Mo (×2); H to 1 Mo; C to 1 Mo; C to 4 Mo; O to 2 Mo; C to 2 Mo; O to 1 Mo"}}, "at_the_top": {"bonds_to_the_slab_Å": {"Mo1–Mo(s)": [2.76, 2.94, 2.98, 3.25], "C2–Mo(s)": [2.22], "C5–Mo(s)": [2.06, 2.44], "C6–Mo(s)": [2.31, 2.58], "C19–Mo(s)": [2.21, 2.21, 2.28, 2.58], "O20–Mo(s)": [2.13, 2.18], "C21–Mo(s)": [2.13, 2.46], "O22–Mo(s)": [2.09]}, "own_bonds_Å": {"C2–C5": 1.49, "C5–C6": 1.44, "Mo1–C9": 2.37, "Mo1–C11": 2.35, "C9–C11": 1.42, "Mo1–C13": 2.33, "C11–C13": 1.42, "Mo1–C15": 2.35, "C13–C15": 1.43, "Mo1–C17": 2.37, "C9–C17": 1.43, "C15–C17": 1.42, "Mo1–C19": 2.08, "C19–O20": 1.39, "Mo1–C21": 2.02, "C21–O22": 1.28}, "bader_charge_e": -2.77, "bader_charges_e": {"Mo1": 1.08, "C2": -0.31, "C5": -0.46, "C6": -0.31, "C9": -0.13, "C11": -0.11, "C13": -0.11, "C15": -0.12, "C17": -0.12, "C19": -0.41, "O20": -1.06, "C21": 0.1, "O22": -1.14}, "work_function_eV": {"clean": 4.27, "with_it": 3.88}, "d_band_centre_of_the_bonded_atoms_when_clean_eV": -0.15, "largest_move_of_a_slab_atom_Å": 0.2, "wavenumbers_cm-1": "126i 60 71 74 83 132 140 150 173 235 280 305 320 330 334 340 347 358 371 377 393 428 454 500 511 524 575 587 590 621 786 796 809 815 820 823 832 886 896 901 937 961 994 998 1046 1047 1048 1111 1216 1242 1276 1315 1351 1353 1355 1410 1415 2726 2781 2934 2977 3139 3142 3151 3158 3165", "structure_Å": "Mo1 0.00 0.00 1.77; C2 1.93 -3.10 1.62; H3 1.31 -3.36 2.49; H4 2.84 -3.74 1.56; C5 2.23 -1.65 1.44; C6 3.51 -1.01 1.63; H7 4.27 -1.60 2.19; H8 3.53 0.03 1.97; C9 1.19 0.77 3.67; H10 2.17 1.24 3.57; C11 -0.06 1.45 3.62; H12 -0.19 2.51 3.47; C13 -1.09 0.48 3.77; H14 -2.16 0.67 3.77; C15 -0.47 -0.80 3.92; H16 -1.00 -1.75 4.04; C17 0.94 -0.62 3.86; H18 1.69 -1.40 3.96; C19 0.62 1.69 0.73; O20 1.48 2.65 1.27; C21 -1.83 -0.74 1.36; O22 -2.84 -1.25 1.98; Mo(s) 0.85 0.66 -1.29; Mo(s) -1.47 -0.65 -0.73; Mo(s) 0.74 -2.04 0.07; Mo(s) -1.48 1.92 0.10; Mo(s) 3.12 -0.68 -0.62; Mo(s) 5.35 -1.89 0.05; Mo(s) 0.81 3.39 -0.67; Mo(s) 3.09 1.99 0.04; Mo(s) -3.65 -1.87 0.16"}}, "notes": ["Whatever has over nine atoms other than H is in a wider cell than the rest. Each energy is taken against its own cell's clean slab."], "run_times": ["a search for a fragment's poses with the learned potential PET-MAD (130 atoms): 1,783 s on 16 vCPUs (Intel Xeon).", "a search for a step's saddles with the learned potential PET-MAD (130 atoms): 1,347 s on 16 vCPUs (Intel Xeon).", "rev-vdW-DF2 search for a saddle and its ends in our DFT code, with the learned potential PET-MAD choosing the steps (130 atoms): 1,418 s on 16 vCPUs (AMD EPYC).", "rev-vdW-DF2 relaxation of a slab in our DFT code (108 atoms): 110 s on 16 vCPUs (AMD EPYC).", "rev-vdW-DF2 single point on a slab in our DFT code, with a search for lower electronic states, 3 runs (108 to 130 atoms): 54 to 1,341 s each on 16 vCPUs (AMD EPYC, Intel Xeon).", "r²SCAN+rVV10 single point on a slab in our DFT code, with a search for lower electronic states, 2 runs (108 to 130 atoms): 330 to 377 s each on 16 vCPUs (Intel Xeon).", "optB88-vdW single point on a slab in our DFT code, with a search for lower electronic states, 2 runs (108 to 130 atoms): 64 to 113 s each on 16 vCPUs (AMD EPYC, Intel Xeon).", "RPBE single point on a slab in our DFT code, with a search for lower electronic states, 2 runs (108 to 130 atoms): 70 to 311 s each on 16 vCPUs (AMD EPYC, Intel Xeon).", "searches for saddles and their ends with a learned potential, and not DFT (130 atoms): 29 s on one shared H100.", "rev-vdW-DF2 force constants of an adsorbate by finite differences in our DFT code, 4 runs (130 atoms): 1,610 to 4,701 s each on 16 vCPUs (AMD EPYC, Intel Xeon)."]}